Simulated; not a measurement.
{"material": "NbSi₂ on 4H-SiC(000-1)", "family": "contacts to silicon carbide", "design": {"semiconductor": "4H-SiC", "face": "(000-1)", "contact": "NbSi2"}, "name": "NbSi₂ on 4H-SiC(000-1)", "semiconductor": "4H-SiC", "semiconductor_face": "(000-1)", "contact": "NbSi2", "contact_structure": "CrSi₂ type", "contact_space_group": "P6_222", "spin": "none, so any magnetic order is left out", "terminating_element": null, "segregated_element": null, "method": "Periodic cells of alternating semiconductor and contact, each with two interfaces and its own orientation of the contact, which takes the strain. The learned potential PET-MAD chose each cell's endings and arrangement. Our DFT code then relaxed all but the semiconductor's middle in r²SCAN (PAW, 480 eV). A barrier joins r²SCAN's Fermi level to the bulk's HSE06 band edges through the electrostatic potential in that middle, with spin–orbit coupling in the valence edge. It is the named face's, and the interface energy is the mean of that face's and the opposite one's. The interface energy is against the bulk semiconductor and the strained contact, whose strain energy is the learned potential's, at the chemical potentials given, which are in the middle of any range that is left free, and against the pure element for any added atoms. That with no reservoir has each cell at the potentials that favour it least, of those that the two crystals allow. A relaxation has settled once its forces are under 0.12 eV/Å and the next step promises under 0.03 eV, or once they are under 0.35 eV/Å and two steps have gained under 0.03 eV.", "check_against_measurements": {"summary": "This method failed its comparison with measurements on such contacts. Against 8 published barriers of cleanly laid or reacted contacts on bare 6H-SiC, it was 0.39 eV off (root mean square), and 0.18 eV too high on average. Seven more, on oxygen-covered 3C-SiC, were 0.71 eV too low. Over all 15, the difference between two contacts was 0.51 eV off, which is worse than the 0.41 eV of predicting none, and had the right sign in only 12 of 23 pairs that differ by 0.2 eV or more. Most compounds, and interface energies, are unchecked. The calculated gaps are 0.11 to 0.14 eV under the measured ones in Hara's thesis (Kyoto University). So these values are this method's, and aren't known to be a real contact's.", "properties": {}}, "notes": ["on this polar face the barrier is rough, as the potential's slope in the semiconductor's middle is followed in a straight line to the face", "every interface is clean and at 0 K; the search lets the outer 3 to 4 Å of each crystal mix, which for a reactive metal can take up most or all of the contact, as that may be only 11 Å thick", "the search is short and can miss the lowest arrangement, and the barriers have no image lowering or band bending", "the k-mesh is shifted to leave out the zone's centre, so states at a band's very edge aren't sampled; a negative barrier means that the Fermi level lies in the band, and its size is rough", "VASP supplied the band edges' small steps from the k-mesh to the true extrema, and the spin–orbit shift", "the search could add or remove outer atoms, so the element that meets the contact needn't be the one that usually ends this face"], "electron_barrier_eV": 1.27, "hole_barrier_eV": 1.87, "hse06_band_gap_eV": 3.14, "interface_energy_J_per_m2": 2.55, "interface_energy_with_no_reservoir_J_per_m2": 2.6, "values_are": "means over the cells", "cells_without_a_result": 0, "barrier_standard_error_eV": 0.19, "barrier_standard_error_is": "from the 0.27 eV by which such a contact's cells usually scatter", "chemical_potentials_against_the_elements_eV": {"Si": -0.36, "C": -0.36, "Nb": -0.89}, "cells": [{"contact_face": "(0001)", "contact_strains_percent": [-2.0, -2.0], "area_angstrom2": 57.4, "formula": "C64Nb18Si99", "electron_barrier_eV": 1.18, "hole_barrier_eV": 1.95, "interface_energy_J_per_m2": 2.53, "rough_electron_barrier_at_the_opposite_face_eV": 1.69, "k_mesh": [4, 4, 1], "largest_force_eV_per_angstrom": 0.058, "relaxation_settled": true, "thickest_mixed_layer_angstrom": 0.0, "contact_atoms": 54, "contact_atoms_over_3.6_angstrom_from_the_semiconductors": 34, "structure_from_the_learned_potential": {"lattice_angstrom": [[6.152, 5.327, 0.0], [-7.689, 2.664, 0.0], [2.328, -0.472, 36.409]], "species": ["Nb", "Si", "Si", "Nb", "Si", "Si", "Si", "Si", "Nb", "Si", "Si", "Nb", "Nb", "Nb", "Si", "Si", "Si", "Si", "C", "Si", "Si", "Si", "Si", "Si", "Si", "Si", "C", "C", "C", "C", "C", "C", "C", "Si", "Si", "Si", "Si", "Si", "Si", "Si", "C", "C", "C", "C", "C", "C", "C", "Si", "Si", "Si", "Si", "Si", "Si", "Si", "C", "C", "C", "C", "C", "C", "C", "Si", "Si", "Si", "Si", "Si", "Si", "Si", "C", "C", "C", "C", "C", "C", "C", "Si", "Si", "Si", "Si", "Si", "Si", "Si", "C", "C", "C", "C", "C", "C", "C", "Si", "Si", "Si", "Si", "Si", "Si", "Si", "C", "C", "C", "C", "C", "C", "C", "Si", "Si", "Si", "Si", "Si", "Si", "Si", "C", "C", "C", "C", "C", "C", "C", "Si", "Si", "Si", "Si", "Si", "Si", "Si", "C", "C", "C", "C", "C", "C", "C", "Si", "Si", "Si", "Si", "Si", "Si", "Si", "C", "C", "C", "C", "C", "C", "C", "Nb", "Nb", "Si", "Si", "Si", "Si", "Si", "Si", "Nb", "Nb", "Si", "Nb", "Nb", "Si", "Si", "Si", "Si", "Si", "Nb", "Nb", "Nb", "Si", "Si", "Si", "Si", "Si", "Si", "Si", "Si", "Si", "Nb", "Nb", "Nb", "Si", "Si", "Si"], "cartesian_positions_angstrom": [[3.067, 6.235, -15.241], [0.506, 7.169, -15.228], [-3.617, 3.522, -15.224], [1.504, 1.795, -15.228], [0.966, 4.395, -15.184], [3.611, 3.635, -15.187], [5.564, 5.314, -15.179], [-0.993, 2.719, -15.159], [-1.556, 5.346, -15.117], [1.671, 6.486, -13.145], [-4.783, 4.208, -13.133], [-0.785, 7.611, -12.999], [-2.326, 3.088, -12.976], [2.29, 4.012, -12.967], [4.352, 5.759, -12.932], [0.222, 2.278, -12.884], [-2.845, 5.815, -12.792], [-0.254, 4.878, -12.777], [-4.633, 2.68, -12.14], [3.072, 5.315, -10.472], [1.521, 2.68, -10.438], [-7.66, 2.659, -10.428], [-1.547, 2.661, -10.426], [-0.035, 5.326, -10.399], [-3.018, 5.328, -10.382], [-4.621, 2.68, -10.328], [3.096, 3.544, -9.81], [-1.537, 0.874, -9.809], [1.531, 6.206, -9.795], [-0.011, 3.55, -9.762], [-6.149, 3.584, -9.746], [-3.075, 3.562, -9.735], [-1.525, 6.221, -9.715], [-1.542, 0.884, -7.903], [3.082, 3.551, -7.889], [1.536, 6.208, -7.887], [-0.004, 3.552, -7.875], [-6.157, 3.57, -7.867], [-3.069, 3.562, -7.856], [-1.533, 6.22, -7.849], [-3.078, 1.774, -7.263], [1.541, 4.436, -7.26], [4.61, 4.444, -7.253], [-4.613, 4.449, -7.245], [-0.012, 1.777, -7.252], [0.008, 7.112, -7.249], [-1.533, 4.443, -7.233], [-0.005, 1.776, -5.356], [1.54, 4.44, -5.358], [-4.614, 4.444, -5.351], [4.612, 4.443, -5.356], [-3.075, 1.774, -5.361], [-1.535, 4.44, -5.346], [0.005, 7.107, -5.355], [-6.153, 3.555, -4.722], [3.077, 3.554, -4.72], [-3.077, 3.55, -4.722], [-1.536, 6.219, -4.722], [-1.54, 0.888, -4.721], [0.002, 3.551, -4.72], [1.539, 6.215, -4.723], [-6.152, 3.552, -2.832], [3.076, 3.552, -2.832], [-3.076, 3.552, -2.832], [-1.538, 6.215, -2.832], [-1.538, 0.888, -2.832], [0.0, 3.552, -2.832], [1.538, 6.215, -2.832], [-4.614, 2.664, -2.209], [-3.076, 5.327, -2.209], [-1.538, 2.664, -2.209], [0.0, 5.327, -2.209], [0.0, 0.0, -2.209], [1.538, 2.664, -2.209], [3.076, 5.327, -2.209], [-4.614, 2.664, -0.315], [-3.076, 5.327, -0.315], [-1.538, 2.664, -0.315], [0.0, 5.327, -0.315], [0.0, 0.0, -0.315], [1.538, 2.664, -0.315], [3.076, 5.327, -0.315], [-6.152, 3.552, 0.315], [3.076, 3.552, 0.315], [-3.076, 3.552, 0.315], [-1.538, 6.215, 0.315], [-1.538, 0.888, 0.315], [0.0, 3.552, 0.315], [1.538, 6.215, 0.315], [-6.152, 3.552, 2.203], [3.076, 3.552, 2.203], [-3.076, 3.552, 2.203], [-1.538, 6.215, 2.203], [-1.538, 0.888, 2.203], [0.0, 3.552, 2.203], [1.538, 6.215, 2.203], [0.0, 1.776, 2.826], [1.538, 4.44, 2.826], [-4.614, 4.44, 2.826], [4.614, 4.44, 2.826], [-3.076, 1.776, 2.826], [-1.538, 4.44, 2.826], [0.0, 7.103, 2.826], [0.004, 1.775, 4.722], [1.537, 4.439, 4.716], [-4.616, 4.436, 4.723], [4.613, 4.439, 4.717], [-3.076, 1.775, 4.717], [-1.538, 4.439, 4.718], [-0.002, 7.105, 4.722], [-6.152, 3.55, 5.37], [3.075, 3.552, 5.351], [-3.074, 3.548, 5.353], [-1.541, 6.214, 5.352], [-1.538, 0.889, 5.352], [-0.0, 3.553, 5.353], [1.538, 6.214, 5.351], [1.533, 6.22, 7.232], [3.071, 3.544, 7.232], [-1.529, 0.888, 7.235], [0.006, 3.557, 7.237], [-3.074, 3.538, 7.238], [-1.549, 6.214, 7.237], [-6.153, 3.548, 7.271], [3.076, 5.33, 7.852], [-3.085, 5.31, 7.859], [-0.007, 5.336, 7.862], [1.536, 2.681, 7.871], [-1.523, 2.663, 7.874], [-4.598, 2.65, 7.876], [6.134, 5.313, 7.876], [3.08, 5.324, 9.719], [-3.092, 5.307, 9.751], [-0.01, 5.341, 9.755], [-1.517, 2.662, 9.765], [1.551, 2.66, 9.779], [-4.624, 2.656, 9.784], [-7.685, 2.665, 9.79], [-6.149, 3.551, 10.295], [-1.589, 6.186, 10.411], [3.11, 3.554, 10.417], [-3.055, 3.514, 10.432], [0.023, 3.609, 10.434], [1.514, 6.174, 10.442], [-1.537, 0.91, 10.451], [-1.588, 4.424, 12.221], [3.124, 5.329, 12.292], [-1.059, 1.653, 12.338], [0.747, 6.414, 12.337], [-4.314, 5.442, 12.34], [0.794, 3.362, 12.352], [-3.54, 2.762, 12.357], [-1.877, 6.974, 12.35], [-6.157, 3.544, 12.552], [0.761, 4.878, 14.52], [-1.739, 5.75, 14.518], [-3.844, 4.004, 14.588], [-0.769, 0.427, 14.593], [3.27, 3.992, 14.537], [-1.343, 3.065, 14.588], [-3.27, 1.373, 14.608], [1.312, 2.268, 14.665], [-5.931, 2.157, 14.666], [-3.078, 6.208, 16.768], [-0.007, 2.667, 16.814], [-4.612, 1.759, 16.816], [-2.561, 3.487, 16.794], [-7.168, 2.594, 16.809], [2.049, 4.379, 16.782], [-0.517, 5.374, 16.782], [-5.14, 4.495, 16.809], [-2.056, 0.938, 16.798], [-4.159, 5.354, 18.989], [-1.088, 1.785, 18.985], [0.45, 6.209, 19.028], [-1.541, 4.432, 19.0], [-6.155, 3.544, 19.004], [3.072, 5.317, 19.0], [1.082, 3.539, 19.034], [-3.53, 2.642, 18.991], [-1.997, 7.058, 18.988]]}, "structure_relaxed_in_r2scan": {"lattice_angstrom": [[6.152, 5.327, 0.0], [-7.689, 2.664, 0.0], [2.343, -0.484, 36.432]], "species": ["Nb", "Si", "Si", "Nb", "Si", "Si", "Si", "Si", "Nb", "Si", "Si", "Nb", "Nb", "Nb", "Si", "Si", "Si", "Si", "C", "Si", "Si", "Si", "Si", "Si", "Si", "Si", "C", "C", "C", "C", "C", "C", "C", "Si", "Si", "Si", "Si", "Si", "Si", "Si", "C", "C", "C", "C", "C", "C", "C", "Si", "Si", "Si", "Si", "Si", "Si", "Si", "C", "C", "C", "C", "C", "C", "C", "Si", "Si", "Si", "Si", "Si", "Si", "Si", "C", "C", "C", "C", "C", "C", "C", "Si", "Si", "Si", "Si", "Si", "Si", "Si", "C", "C", "C", "C", "C", "C", "C", "Si", "Si", "Si", "Si", "Si", "Si", "Si", "C", "C", "C", "C", "C", "C", "C", "Si", "Si", "Si", "Si", "Si", "Si", "Si", "C", "C", "C", "C", "C", "C", "C", "Si", "Si", "Si", "Si", "Si", "Si", "Si", "C", "C", "C", "C", "C", "C", "C", "Si", "Si", "Si", "Si", "Si", "Si", "Si", "C", "C", "C", "C", "C", "C", "C", "Nb", "Nb", "Si", "Si", "Si", "Si", "Si", "Si", "Nb", "Nb", "Si", "Nb", "Nb", "Si", "Si", "Si", "Si", "Si", "Nb", "Nb", "Nb", "Si", "Si", "Si", "Si", "Si", "Si", "Si", "Si", "Si", "Nb", "Nb", "Nb", "Si", "Si", "Si"], "cartesian_positions_angstrom": [[3.048, 6.244, -15.235], [0.493, 7.178, -15.223], [-3.647, 3.538, -15.212], [1.479, 1.807, -15.226], [0.938, 4.416, -15.191], [3.602, 3.639, -15.188], [5.553, 5.322, -15.18], [-1.023, 2.727, -15.152], [-1.57, 5.36, -15.103], [1.656, 6.479, -13.129], [-4.818, 4.232, -13.106], [-0.788, 7.638, -13.024], [-2.361, 3.091, -12.981], [2.274, 4.023, -13.028], [4.337, 5.78, -12.918], [0.192, 2.257, -12.869], [-2.855, 5.863, -12.762], [-0.283, 4.859, -12.749], [-4.679, 2.683, -12.154], [3.079, 5.333, -10.465], [1.524, 2.667, -10.425], [-7.634, 2.655, -10.445], [-1.548, 2.644, -10.443], [-0.04, 5.31, -10.371], [-3.018, 5.338, -10.37], [-4.626, 2.681, -10.328], [3.092, 3.551, -9.814], [-1.521, 0.868, -9.801], [1.532, 6.205, -9.794], [-0.006, 3.534, -9.755], [-6.141, 3.58, -9.726], [-3.074, 3.562, -9.743], [-1.524, 6.218, -9.702], [-1.53, 0.878, -7.901], [3.083, 3.548, -7.884], [1.542, 6.206, -7.885], [0.0, 3.542, -7.872], [-6.149, 3.565, -7.858], [-3.063, 3.558, -7.858], [-1.529, 6.215, -7.842], [-3.07, 1.77, -7.264], [1.544, 4.433, -7.258], [4.613, 4.44, -7.248], [-4.606, 4.446, -7.237], [-0.004, 1.772, -7.243], [0.013, 7.107, -7.243], [-1.527, 4.436, -7.229], [-0.002, 1.774, -5.352], [1.542, 4.437, -5.357], [-4.61, 4.443, -5.348], [4.612, 4.441, -5.353], [-3.073, 1.772, -5.361], [-1.533, 4.436, -5.345], [0.006, 7.105, -5.352], [-6.15, 3.553, -4.719], [3.077, 3.553, -4.717], [-3.074, 3.548, -4.719], [-1.536, 6.216, -4.72], [-1.538, 0.887, -4.719], [0.005, 3.55, -4.718], [1.541, 6.213, -4.722], [-6.152, 3.552, -2.832], [3.076, 3.552, -2.832], [-3.076, 3.552, -2.832], [-1.538, 6.215, -2.832], [-1.538, 0.888, -2.832], [0.0, 3.552, -2.832], [1.538, 6.215, -2.832], [-4.614, 2.664, -2.209], [-3.076, 5.327, -2.209], [-1.538, 2.664, -2.209], [0.0, 5.327, -2.209], [0.0, 0.0, -2.209], [1.538, 2.664, -2.209], [3.076, 5.327, -2.209], [-4.614, 2.664, -0.315], [-3.076, 5.327, -0.315], [-1.538, 2.664, -0.315], [0.0, 5.327, -0.315], [0.0, 0.0, -0.315], [1.538, 2.664, -0.315], [3.076, 5.327, -0.315], [-6.152, 3.552, 0.315], [3.076, 3.552, 0.315], [-3.076, 3.552, 0.315], [-1.538, 6.215, 0.315], [-1.538, 0.888, 0.315], [0.0, 3.552, 0.315], [1.538, 6.215, 0.315], [-6.152, 3.552, 2.203], [3.076, 3.552, 2.203], [-3.076, 3.552, 2.203], [-1.538, 6.215, 2.203], [-1.538, 0.888, 2.203], [0.0, 3.552, 2.203], [1.538, 6.215, 2.203], [0.0, 1.776, 2.826], [1.538, 4.44, 2.826], [-4.614, 4.44, 2.826], [4.614, 4.44, 2.826], [-3.076, 1.776, 2.826], [-1.538, 4.44, 2.826], [0.0, 7.103, 2.826], [0.004, 1.776, 4.722], [1.537, 4.44, 4.716], [-4.615, 4.436, 4.722], [4.613, 4.439, 4.717], [-3.076, 1.776, 4.716], [-1.539, 4.44, 4.718], [-0.002, 7.105, 4.721], [-6.152, 3.551, 5.368], [3.075, 3.552, 5.348], [-3.074, 3.548, 5.353], [-1.542, 6.214, 5.351], [-1.537, 0.89, 5.349], [-0.001, 3.554, 5.352], [1.537, 6.216, 5.347], [1.531, 6.224, 7.228], [3.071, 3.543, 7.229], [-1.526, 0.889, 7.232], [0.006, 3.56, 7.238], [-3.074, 3.539, 7.239], [-1.55, 6.215, 7.237], [-6.152, 3.548, 7.27], [3.076, 5.332, 7.838], [-3.088, 5.311, 7.855], [-0.006, 5.34, 7.859], [1.536, 2.682, 7.871], [-1.522, 2.664, 7.871], [-4.597, 2.651, 7.877], [6.135, 5.313, 7.873], [3.08, 5.328, 9.694], [-3.09, 5.318, 9.745], [0.002, 5.339, 9.749], [-1.52, 2.658, 9.764], [1.55, 2.658, 9.777], [-4.625, 2.666, 9.791], [-7.678, 2.67, 9.787], [-6.147, 3.556, 10.299], [-1.583, 6.184, 10.398], [3.11, 3.574, 10.408], [-3.048, 3.524, 10.423], [0.024, 3.608, 10.43], [1.526, 6.178, 10.431], [-1.541, 0.902, 10.44], [-1.582, 4.438, 12.196], [3.118, 5.321, 12.253], [-1.049, 1.644, 12.363], [0.726, 6.402, 12.35], [-4.265, 5.452, 12.337], [0.8, 3.362, 12.357], [-3.543, 2.763, 12.373], [-1.908, 6.963, 12.345], [-6.152, 3.547, 12.569], [0.766, 4.877, 14.53], [-1.736, 5.748, 14.546], [-3.855, 4.004, 14.621], [-0.766, 0.422, 14.626], [3.27, 3.996, 14.558], [-1.34, 3.076, 14.589], [-3.28, 1.353, 14.604], [1.327, 2.248, 14.688], [-5.949, 2.176, 14.686], [-3.078, 6.208, 16.798], [-0.012, 2.663, 16.833], [-4.609, 1.764, 16.833], [-2.555, 3.486, 16.803], [-7.165, 2.588, 16.826], [2.044, 4.383, 16.794], [-0.515, 5.369, 16.792], [-5.143, 4.501, 16.827], [-2.063, 0.942, 16.808], [-4.155, 5.348, 19.012], [-1.09, 1.792, 19.011], [0.46, 6.209, 19.044], [-1.551, 4.435, 19.022], [-6.153, 3.546, 19.033], [3.082, 5.317, 19.022], [1.071, 3.536, 19.048], [-3.53, 2.642, 19.01], [-1.999, 7.069, 19.007]]}}, {"contact_face": "(0001)", "contact_strains_percent": [-2.0, -2.0], "area_angstrom2": 57.4, "formula": "C64Nb23Si111", "electron_barrier_eV": 1.35, "hole_barrier_eV": 1.78, "interface_energy_J_per_m2": 2.57, "rough_electron_barrier_at_the_opposite_face_eV": 1.69, "k_mesh": [4, 4, 1], "largest_force_eV_per_angstrom": 0.108, "relaxation_settled": true, "thickest_mixed_layer_angstrom": 0.0, "contact_atoms": 71, "contact_atoms_over_3.6_angstrom_from_the_semiconductors": 52, "structure_from_the_learned_potential": {"lattice_angstrom": [[-7.689, -2.664, 0.0], [-1.538, -7.991, 0.0], [2.164, 0.452, 40.772]], "species": ["Si", "Si", "Nb", "Si", "Nb", "Si", "Si", "Si", "Nb", "Si", "Si", "Nb", "Nb", "Nb", "Si", "Si", "Si", "Si", "C", "Si", "Si", "Si", "Si", "Si", "Si", "Si", "C", "C", "C", "C", "C", "C", "C", "Si", "Si", "Si", "Si", "Si", "Si", "Si", "C", "C", "C", "C", "C", "C", "C", "Si", "Si", "Si", "Si", "Si", "Si", "Si", "C", "C", "C", "C", "C", "C", "C", "Si", "Si", "Si", "Si", "Si", "Si", "Si", "C", "C", "C", "C", "C", "C", "C", "Si", "Si", "Si", "Si", "Si", "Si", "Si", "C", "C", "C", "C", "C", "C", "C", "Si", "Si", "Si", "Si", "Si", "Si", "Si", "C", "C", "C", "C", "C", "C", "C", "Si", "Si", "Si", "Si", "Si", "Si", "Si", "C", "C", "C", "C", "C", "C", "C", "Si", "Si", "Si", "Si", "Si", "Si", "Si", "C", "C", "C", "C", "C", "C", "C", "Si", "Si", "Si", "Si", "Si", "Si", "Si", "C", "C", "C", "C", "C", "C", "C", "Si", "Nb", "Si", "Si", "Si", "Si", "Si", "Nb", "Nb", "Nb", "Nb", "Si", "Si", "Si", "Si", "Si", "Si", "Nb", "Nb", "Nb", "Si", "Si", "Si", "Si", "Si", "Si", "Si", "Si", "Si", "Nb", "Nb", "Nb", "Si", "Si", "Si", "Si", "Si", "Si", "Nb", "Nb", "Nb", "Si", "Si", "Si", "Nb", "Nb", "Nb", "Si", "Si", "Si", "Si", "Si", "Si"], "cartesian_positions_angstrom": [[-1.326, -5.799, -15.232], [-6.377, -7.579, -15.226], [-0.774, -3.127, -15.243], [-2.863, -1.34, -15.19], [-5.393, -2.257, -15.233], [-0.212, -0.524, -15.187], [-3.3, -4.046, -15.184], [-5.954, -4.868, -15.168], [-3.852, -6.687, -15.128], [-1.233, -4.465, -13.15], [-6.462, -8.922, -13.128], [-1.498, -7.147, -13.004], [-6.191, -6.232, -12.979], [-3.08, -2.693, -12.969], [-0.544, -1.774, -12.931], [-5.619, -3.621, -12.899], [-4.089, -8.033, -12.803], [-3.601, -5.327, -12.782], [-7.691, -8.014, -12.131], [-1.557, -2.657, -10.472], [-4.608, -2.683, -10.439], [-9.218, -10.622, -10.43], [-6.16, -5.331, -10.427], [-3.099, -5.352, -10.4], [-4.586, -7.938, -10.384], [-7.682, -8.003, -10.324], [-3.075, -1.751, -9.808], [-7.704, -4.428, -9.812], [-1.553, -4.437, -9.793], [-4.624, -4.445, -9.763], [-6.144, -7.105, -9.734], [-7.661, -9.78, -9.745], [-3.066, -7.092, -9.717], [-7.698, -4.437, -7.904], [-3.076, -1.764, -7.888], [-1.549, -4.432, -7.886], [-4.618, -4.438, -7.875], [-7.679, -9.777, -7.867], [-6.141, -7.097, -7.855], [-3.073, -7.097, -7.851], [-7.695, -6.211, -7.263], [-3.081, -3.542, -7.258], [-1.538, -0.888, -7.253], [-6.146, -8.878, -7.244], [-1.53, -6.208, -7.25], [-6.16, -3.558, -7.251], [-4.611, -6.207, -7.233], [-3.076, -3.548, -5.358], [-1.536, -0.889, -5.356], [-1.533, -6.211, -5.355], [-7.693, -6.212, -5.361], [-6.155, -3.554, -5.356], [-6.148, -8.879, -5.352], [-4.613, -6.211, -5.346], [-1.539, -4.437, -4.723], [-7.69, -4.44, -4.721], [-7.688, -9.768, -4.722], [-6.154, -7.102, -4.722], [-4.614, -4.436, -4.72], [-3.074, -1.775, -4.72], [-3.073, -7.102, -4.722], [-1.538, -4.44, -2.832], [-7.69, -4.44, -2.832], [-7.69, -9.767, -2.832], [-6.152, -7.103, -2.832], [-4.614, -4.44, -2.832], [-3.076, -1.776, -2.832], [-3.076, -7.103, -2.832], [-7.69, -7.991, -2.209], [-6.152, -5.327, -2.209], [-4.614, -2.664, -2.209], [-4.614, -7.991, -2.209], [-3.076, -5.327, -2.209], [-1.538, -2.664, -2.209], [0.0, 0.0, -2.209], [-7.69, -7.991, -0.315], [-6.152, -5.327, -0.315], [-4.614, -2.664, -0.315], [-4.614, -7.991, -0.315], [-3.076, -5.327, -0.315], [-1.538, -2.664, -0.315], [0.0, 0.0, -0.315], [-1.538, -4.44, 0.315], [-7.69, -4.44, 0.315], [-7.69, -9.767, 0.315], [-6.152, -7.103, 0.315], [-4.614, -4.44, 0.315], [-3.076, -1.776, 0.315], [-3.076, -7.103, 0.315], [-1.538, -4.44, 2.203], [-7.69, -4.44, 2.203], [-7.69, -9.767, 2.203], [-6.152, -7.103, 2.203], [-4.614, -4.44, 2.203], [-3.076, -1.776, 2.203], [-3.076, -7.103, 2.203], [-3.076, -3.552, 2.826], [-1.538, -0.888, 2.826], [-1.538, -6.215, 2.826], [-7.69, -6.215, 2.826], [-6.152, -3.552, 2.826], [-6.152, -8.879, 2.826], [-4.614, -6.215, 2.826], [-3.077, -3.552, 4.724], [-1.538, -0.891, 4.721], [-1.538, -6.214, 4.715], [-7.689, -6.215, 4.719], [-6.152, -3.552, 4.72], [-6.15, -8.879, 4.723], [-4.617, -6.216, 4.719], [-1.534, -4.441, 5.352], [-7.687, -4.442, 5.357], [-7.692, -9.764, 5.35], [-6.155, -7.102, 5.36], [-4.618, -4.444, 5.357], [-3.074, -1.777, 5.361], [-3.077, -7.104, 5.343], [-3.08, -7.101, 7.222], [-7.692, -9.769, 7.233], [-1.526, -4.442, 7.237], [-7.686, -4.452, 7.246], [-4.623, -4.446, 7.246], [-6.155, -7.097, 7.251], [-3.076, -1.779, 7.254], [-1.547, -7.993, 7.847], [-3.063, -5.326, 7.847], [-4.631, -2.671, 7.85], [-4.614, -7.975, 7.855], [-1.527, -2.679, 7.872], [-7.685, -8.002, 7.893], [-6.157, -5.331, 7.916], [-0.019, -0.012, 9.72], [-3.069, -5.321, 9.726], [-4.6, -2.668, 9.739], [-4.627, -8.002, 9.744], [-1.55, -2.653, 9.777], [-7.664, -8.002, 9.798], [-6.16, -5.324, 9.845], [-3.089, -1.774, 10.285], [-4.576, -4.463, 10.354], [-3.082, -7.07, 10.384], [-7.716, -9.804, 10.416], [-7.715, -4.411, 10.426], [-1.507, -4.46, 10.442], [-6.162, -7.106, 10.449], [-4.209, -4.295, 12.219], [-1.561, -6.313, 12.221], [-5.751, -2.508, 12.272], [-7.942, -3.906, 12.284], [-3.626, -7.536, 12.272], [-1.754, -3.812, 12.333], [-6.014, -7.508, 12.346], [-3.196, -1.796, 12.537], [-4.052, -5.801, 14.387], [-7.032, -9.293, 14.494], [-0.936, -2.26, 14.534], [-1.348, -4.932, 14.486], [-6.624, -6.574, 14.467], [-6.066, -4.053, 14.517], [-1.974, -7.573, 14.548], [-3.566, -3.178, 14.634], [-4.417, -8.44, 14.658], [-2.456, -4.034, 16.742], [-5.541, -7.548, 16.741], [-7.073, -3.118, 16.757], [-4.539, -2.288, 16.744], [-7.608, -5.845, 16.756], [-2.997, -6.712, 16.694], [-1.917, -1.3, 16.758], [-5.006, -4.846, 16.708], [-8.073, -8.402, 16.744], [-6.864, -7.971, 18.951], [-0.712, -0.863, 18.955], [-3.789, -4.421, 18.943], [-3.23, -1.794, 18.936], [-6.304, -5.342, 18.945], [-1.692, -6.234, 18.938], [-1.131, -3.609, 18.951], [-4.208, -7.158, 18.947], [-5.742, -2.725, 18.96], [-3.534, -3.147, 21.152], [-6.614, -6.696, 21.149], [-1.997, -7.584, 21.152], [-7.071, -9.341, 21.156], [-0.92, -2.239, 21.154], [-3.993, -5.791, 21.157], [-4.449, -8.434, 21.15], [-5.988, -3.997, 21.16], [-1.377, -4.883, 21.156], [-2.458, -4.017, 23.369], [-5.533, -7.567, 23.35], [-7.071, -3.125, 23.363], [-4.524, -2.3, 23.354], [-7.605, -5.856, 23.357], [-2.962, -6.735, 23.375], [-1.926, -1.285, 23.359], [-4.999, -4.842, 23.355], [-8.105, -8.4, 23.372]]}, "structure_relaxed_in_r2scan": {"lattice_angstrom": [[-7.689, -2.664, 0.0], [-1.538, -7.991, 0.0], [2.171, 0.468, 40.78]], "species": ["Si", "Si", "Nb", "Si", "Nb", "Si", "Si", "Si", "Nb", "Si", "Si", "Nb", "Nb", "Nb", "Si", "Si", "Si", "Si", "C", "Si", "Si", "Si", "Si", "Si", "Si", "Si", "C", "C", "C", "C", "C", "C", "C", "Si", "Si", "Si", "Si", "Si", "Si", "Si", "C", "C", "C", "C", "C", "C", "C", "Si", "Si", "Si", "Si", "Si", "Si", "Si", "C", "C", "C", "C", "C", "C", "C", "Si", "Si", "Si", "Si", "Si", "Si", "Si", "C", "C", "C", "C", "C", "C", "C", "Si", "Si", "Si", "Si", "Si", "Si", "Si", "C", "C", "C", "C", "C", "C", "C", "Si", "Si", "Si", "Si", "Si", "Si", "Si", "C", "C", "C", "C", "C", "C", "C", "Si", "Si", "Si", "Si", "Si", "Si", "Si", "C", "C", "C", "C", "C", "C", "C", "Si", "Si", "Si", "Si", "Si", "Si", "Si", "C", "C", "C", "C", "C", "C", "C", "Si", "Si", "Si", "Si", "Si", "Si", "Si", "C", "C", "C", "C", "C", "C", "C", "Si", "Nb", "Si", "Si", "Si", "Si", "Si", "Nb", "Nb", "Nb", "Nb", "Si", "Si", "Si", "Si", "Si", "Si", "Nb", "Nb", "Nb", "Si", "Si", "Si", "Si", "Si", "Si", "Si", "Si", "Si", "Nb", "Nb", "Nb", "Si", "Si", "Si", "Si", "Si", "Si", "Nb", "Nb", "Nb", "Si", "Si", "Si", "Nb", "Nb", "Nb", "Si", "Si", "Si", "Si", "Si", "Si"], "cartesian_positions_angstrom": [[-1.322, -5.782, -15.224], [-6.376, -7.606, -15.216], [-0.764, -3.137, -15.242], [-2.853, -1.334, -15.177], [-5.396, -2.276, -15.22], [-0.207, -0.517, -15.189], [-3.306, -4.07, -15.182], [-5.945, -4.885, -15.164], [-3.845, -6.692, -15.124], [-1.242, -4.47, -13.133], [-6.454, -8.929, -13.106], [-1.473, -7.138, -13.029], [-6.203, -6.256, -12.987], [-3.075, -2.691, -13.022], [-0.557, -1.78, -12.933], [-5.609, -3.613, -12.864], [-4.057, -8.049, -12.783], [-3.627, -5.321, -12.765], [-7.706, -8.037, -12.128], [-1.528, -2.672, -10.463], [-4.63, -2.681, -10.429], [-9.212, -10.606, -10.453], [-6.169, -5.323, -10.441], [-3.103, -5.356, -10.378], [-4.585, -7.938, -10.38], [-7.682, -8.007, -10.314], [-3.071, -1.763, -9.833], [-7.698, -4.416, -9.805], [-1.551, -4.44, -9.784], [-4.629, -4.44, -9.758], [-6.144, -7.103, -9.734], [-7.666, -9.774, -9.724], [-3.071, -7.096, -9.708], [-7.696, -4.431, -7.902], [-3.076, -1.77, -7.891], [-1.547, -4.434, -7.88], [-4.621, -4.437, -7.874], [-7.678, -9.775, -7.858], [-6.141, -7.094, -7.855], [-3.075, -7.098, -7.847], [-7.694, -6.208, -7.26], [-3.08, -3.543, -7.258], [-1.54, -0.891, -7.251], [-6.142, -8.876, -7.241], [-1.53, -6.21, -7.242], [-6.158, -3.557, -7.245], [-4.611, -6.206, -7.229], [-3.077, -3.547, -5.357], [-1.539, -0.891, -5.355], [-1.535, -6.212, -5.35], [-7.692, -6.212, -5.359], [-6.154, -3.554, -5.352], [-6.146, -8.878, -5.35], [-4.614, -6.21, -5.346], [-1.539, -4.436, -4.722], [-7.691, -4.439, -4.72], [-7.687, -9.766, -4.72], [-6.153, -7.101, -4.72], [-4.613, -4.435, -4.718], [-3.075, -1.775, -4.717], [-3.075, -7.104, -4.72], [-1.538, -4.44, -2.832], [-7.69, -4.44, -2.832], [-7.69, -9.767, -2.832], [-6.152, -7.103, -2.832], [-4.614, -4.44, -2.832], [-3.076, -1.776, -2.832], [-3.076, -7.103, -2.832], [-7.69, -7.991, -2.209], [-6.152, -5.327, -2.209], [-4.614, -2.664, -2.209], [-4.614, -7.991, -2.209], [-3.076, -5.327, -2.209], [-1.538, -2.664, -2.209], [0.0, 0.0, -2.209], [-7.69, -7.991, -0.315], [-6.152, -5.327, -0.315], [-4.614, -2.664, -0.315], [-4.614, -7.991, -0.315], [-3.076, -5.327, -0.315], [-1.538, -2.664, -0.315], [0.0, 0.0, -0.315], [-1.538, -4.44, 0.315], [-7.69, -4.44, 0.315], [-7.69, -9.767, 0.315], [-6.152, -7.103, 0.315], [-4.614, -4.44, 0.315], [-3.076, -1.776, 0.315], [-3.076, -7.103, 0.315], [-1.538, -4.44, 2.203], [-7.69, -4.44, 2.203], [-7.69, -9.767, 2.203], [-6.152, -7.103, 2.203], [-4.614, -4.44, 2.203], [-3.076, -1.776, 2.203], [-3.076, -7.103, 2.203], [-3.076, -3.552, 2.826], [-1.538, -0.888, 2.826], [-1.538, -6.215, 2.826], [-7.69, -6.215, 2.826], [-6.152, -3.552, 2.826], [-6.152, -8.879, 2.826], [-4.614, -6.215, 2.826], [-3.079, -3.555, 4.724], [-1.54, -0.892, 4.721], [-1.54, -6.216, 4.715], [-7.691, -6.217, 4.717], [-6.154, -3.554, 4.72], [-6.153, -8.88, 4.723], [-4.62, -6.218, 4.718], [-1.537, -4.443, 5.351], [-7.691, -4.444, 5.356], [-7.694, -9.766, 5.349], [-6.159, -7.103, 5.36], [-4.621, -4.447, 5.356], [-3.078, -1.78, 5.36], [-3.08, -7.105, 5.343], [-3.086, -7.102, 7.223], [-7.698, -9.772, 7.232], [-1.532, -4.445, 7.236], [-7.693, -4.455, 7.246], [-4.63, -4.447, 7.247], [-6.161, -7.099, 7.251], [-3.083, -1.782, 7.253], [-1.554, -7.996, 7.842], [-3.07, -5.327, 7.845], [-4.638, -2.674, 7.85], [-4.622, -7.979, 7.854], [-1.535, -2.682, 7.873], [-7.691, -8.003, 7.886], [-6.166, -5.333, 7.911], [-0.032, -0.02, 9.714], [-3.093, -5.329, 9.722], [-4.609, -2.671, 9.74], [-4.643, -8.011, 9.746], [-1.564, -2.652, 9.778], [-7.676, -8.002, 9.791], [-6.175, -5.328, 9.841], [-3.102, -1.779, 10.291], [-4.592, -4.467, 10.354], [-3.097, -7.083, 10.372], [-7.729, -9.802, 10.411], [-7.728, -4.409, 10.437], [-1.526, -4.468, 10.444], [-6.181, -7.109, 10.452], [-4.264, -4.294, 12.222], [-1.572, -6.32, 12.21], [-5.798, -2.521, 12.297], [-7.94, -3.878, 12.297], [-3.644, -7.538, 12.263], [-1.756, -3.831, 12.353], [-6.055, -7.5, 12.355], [-3.192, -1.798, 12.544], [-4.02, -5.789, 14.366], [-7.012, -9.267, 14.466], [-0.932, -2.285, 14.534], [-1.31, -4.912, 14.478], [-6.579, -6.568, 14.487], [-6.049, -4.054, 14.449], [-1.958, -7.58, 14.512], [-3.554, -3.169, 14.62], [-4.384, -8.431, 14.642], [-2.437, -4.03, 16.74], [-5.521, -7.538, 16.738], [-7.048, -3.107, 16.746], [-4.526, -2.268, 16.738], [-7.583, -5.837, 16.758], [-2.983, -6.701, 16.693], [-1.894, -1.293, 16.752], [-5.004, -4.843, 16.695], [-8.046, -8.396, 16.735], [-6.841, -7.959, 18.949], [-0.692, -0.851, 18.948], [-3.777, -4.414, 18.936], [-3.21, -1.786, 18.938], [-6.288, -5.336, 18.959], [-1.674, -6.23, 18.933], [-1.112, -3.604, 18.941], [-4.189, -7.157, 18.936], [-5.728, -2.724, 18.95], [-3.518, -3.146, 21.148], [-6.603, -6.694, 21.153], [-1.986, -7.581, 21.15], [-7.056, -9.334, 21.15], [-0.906, -2.232, 21.153], [-3.982, -5.785, 21.147], [-4.435, -8.426, 21.146], [-5.981, -3.982, 21.16], [-1.367, -4.874, 21.151], [-2.446, -4.014, 23.373], [-5.519, -7.559, 23.351], [-7.062, -3.118, 23.375], [-4.521, -2.287, 23.37], [-7.601, -5.842, 23.382], [-2.965, -6.721, 23.396], [-1.91, -1.29, 23.387], [-4.979, -4.84, 23.37], [-8.079, -8.399, 23.393]]}}], "run_times": ["structure search with the learned potential PET-MAD, 3 runs (181 to 256 atoms): 973 to 1,512 s each on 16 vCPUs (AMD EPYC).", "r²SCAN relaxation in our DFT code, 2 runs (181 to 198 atoms): 128 to 151 s each on 16 vCPUs (AMD EPYC).", "r²SCAN single point in our DFT code (181 atoms): 333 s on 16 vCPUs (AMD EPYC).", "r²SCAN single point in our DFT code (198 atoms): 138 s on 16 vCPUs (AMD EPYC)."]}